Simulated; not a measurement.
{"formula": "InAlN2", "space_group": "Pmc2_1", "property": "core-level shift in X-ray photoemission", "of": {"line": "In 3d", "reference": "indium, in space group 139"}, "method": {"name": "r²SCAN without spin–orbit coupling, with a core electron taken out of one atom in a supercell of 64 atoms, and the valence electrons relaxed (ΔSCF). Our own script subtracts the reference crystal's result", "program": "VASP 6.6.1, with our DFT code and pydefect 0.10.1 for a charged supercell's images", "known_error": "In our tests on 31 lines of mostly covalent crystals with a gap and no oxygen or halogen, it missed the measured shifts by 0.3 eV on average, usually too high, and by about 0.9 in diamond, AlN and ZnS, while in ionic oxides most shifts were about 1 eV too high."}, "notes": ["The hole leaves the supercell charged. The screening part includes a correction of +0.40 eV for its periodic images, with the electrons' permittivity of 5.4 to 5.6 that our DFT code gives in r²SCAN.", "Counted from the valence band's top, as the known error's measurements of such crystals are too, a shift tells as much of that top as of the atom's charge. Counted from the Fermi level, as most spectra are, the line would lie higher by up to that top's real distance from the conduction band. The top is r²SCAN's, whose error differs between kinds of state, so a small shift between two crystals with unlike tops may be the functional's.", "A positive shift is a higher binding energy than the reference's. The initial-state part is from the level's depth in the ground state, and the screening part is positive where the hole is screened less well than in the reference. Satellites, vibrations and surfaces are left out.", "The level's depth is from the crystal's own cell, and the screening part from two runs of the supercell with the same settings, with the hole and without. There the hole's atom is a species of its own, and the others may have softer PAW files.", "The reference was calculated at its measured structure.", "The remaining notes are on the crystal's structure and ground state.", "The gap in r²SCAN is typically 20 to 30% too narrow, by our tests."], "structure": {"cell": {"a": 3.294, "b": 5.771, "c": 5.372}, "sites": [["In", "2a", 0, 0.176, 0], ["Al", "2b", 0.5, 0.3394, 0.4984], ["N", "2a", 0, 0.1893, 0.5937], ["N", "2b", 0.5, 0.3659, 0.1484]], "relaxed_in": "r²SCAN", "starting_structure": "an ordered model of a disordered alloy, made by putting other elements into a structure from the Materials Project or the Crystallography Open Database and relaxing it with the learned potential PET-OMat"}, "values": {"binding_energy_from_the_valence_band_top_eV": 442.98, "binding_energy_shift_eV": -0.92, "initial_state_part_eV": -2.17, "screening_part_eV": 1.25, "counted_from": "the valence band's top", "reference_counted_from": "the Fermi level"}, "ground_state": {"method": "r²SCAN", "program": "our DFT code", "energy_above_hull_meV_per_atom": 39, "magnetic_order": "none"}, "notes_on_the_results": {"notes": ["The remaining notes are on the crystal's structure and ground state.", "Another structure of this formula, one from the Materials Project in space group Pna2_1, lies 26 meV per atom below the crystal."]}, "run_times": {"this_property": ["Our DFT code, r²SCAN DFPT permittivity and Born charges with their ground state (8 atoms, 168 k-points, 832-point k-mesh for the density and further k-points of its own for the field's response): 36 s on 16 vCPUs (AMD EPYC).", "pydefect, image-charge correction: 2 s on 4 vCPUs (AMD EPYC).", "Its runs, timed or not, include those on its reference."]}}